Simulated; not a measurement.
{"step": "cyclo[C(CHC)CHCHCHCH]* → CHCHCHCHCCHC*", "face": "Rh(111)", "about": "Part of a network of reactions for the thermal atomic layer deposition of Rh on itself. The slab was cut from the crystal at rev-vdW-DF2's lattice (a = 3.811 Å), and is 6.6 Å thick, with its lowest 50% of atoms held. In rev-vdW-DF2's tests of this slab with Cl, CO and an adatom, a finer k-mesh than the energies' moved an energy of adsorption by up to 0.01 eV (0.6%), a wider cell (where the site was the same) by 0.04 eV (2.1%), and more held layers by 0.06 eV (3.0%), where the percentages are of those energies' mean size. The clean slab has no moment in rev-vdW-DF2, but r²SCAN+rVV10 has a magnetic state that is 3 meV an atom lower, which isn't used.", "method": "Plane-wave PAW DFT in our DFT code. rev-vdW-DF2 made the structures and vibrations, from starts that learned potentials proposed, and r²SCAN+rVV10, optB88-vdW and RPBE are single points on those structures. optB88-vdW is close kin to rev-vdW-DF2, so their agreement shows little, and RPBE has no dispersion, so it binds large fragments too weakly. A star marks what is adsorbed. Each fragment is alone in its cell on a clean face, where a film that grows is crowded and rough. Energies are electronic, with no zero-point energy unless they say so. The slab is Rh64, with its lowest 32 atoms held, in a cell of 1.01 nm² by 22.5 Å, with a dipole correction. Its k-mesh is 2×2 shifted for structures and 3×3 shifted for energies, which are extrapolated from a Gaussian smearing of 0.2 eV. Each energy had a search for lower electronic states. rev-vdW-DF2's also tested for a magnet, and the other methods have spin only where it found one. Wavenumbers are with the slab held still, so by the reduced mass the stretch of a bond to one of its atoms is too low, by up to about half where that atom is much the lighter. Reactants and products are each at their lowest found, and apart, from runs that aren't among those timed here. Atoms count as bonded within 1.22 times the sum of their covalent radii plus 0.1 Å, and hollows of different stacking aren't told apart.", "search": "The learned potential PET-MAD began 18 scans and 40 guesses with the bonds half made, and refined the lowest, which it also tried at 24 other places. Another learned potential climbed from 32 copies of the lowest tops. DFT tried 2 of the lowest paths, and a lower one may exist. Moves between sites and conformers are taken to be faster than the step. One calculator jumped between all these structures, which is the likely cause of any warning on its trajectory's energy.", "known_errors": ["Against 15 barriers of small molecules on Ru, Rh, Ir and NiAl, derived from measurements (three are those of functionals that match molecular beams, one of them RPBE), the mean absolute error was 0.41 eV (46% of the mean size) in rev-vdW-DF2, 0.50 (55%) in r²SCAN+rVV10, 0.35 (39%) in optB88-vdW and 0.16 (18%) in RPBE. On average rev-vdW-DF2 put the 7 from the gas 0.56 eV (77%) too low, the 5 splittings on the surface 0.29 eV (31%) too low and the 3 recombinations 0.28 eV (22%) too high. In rev-vdW-DF2, 29 differences between them of over 0.2 eV (0.87 on average) were 58% off, and 86% had the right sign. So rev-vdW-DF2 missed our pass mark (0.2 eV and 25%, with differences under 50% off and 85% right in sign). RPBE met it. Trends between faces are barely tested. No measured case had a halogen, a precursor or a large ligand, or was on Mo or a silicide.", "A random 162 steps were searched again on PET-MAD alone, about three times as hard and from another seed. In rev-vdW-DF2 its top was over 0.1 eV lower (about 14% of a typical barrier) in 24, and that much higher in 11. Only 10 of the lower ones were converged saddles that lead to the products, and those were at most 0.5 eV lower.", "As a test of the program alone, VASP made r²SCAN+rVV10 single points on the same structures for 1099 steps of smaller fragments without spin. Its barriers differed from our DFT code's by a mean 0.004 eV (0.6% of their mean size), and by at most 0.03."], "outcome": "The top is a saddle that was converged on DFT's forces, with a negative curvature along its mode. DFT relaxations from its two sides gave the structures before and after it. Those could stop at 0.05 eV/Å, so either may be a shelf and no true minimum.", "top_above_the_reactants_eV": {"rev-vdW-DF2": 1.13, "r²SCAN+rVV10": 1.18, "optB88-vdW": 1.2, "RPBE": 1.2, "range": "0.07 eV, 6% of their mean size (0.07 eV without RPBE)"}, "reaction_energy_eV": {"rev-vdW-DF2": 0.27, "r²SCAN+rVV10": 0.23, "optB88-vdW": 0.34, "RPBE": 0.34, "range": "0.11 eV, 37% of their mean size (0.11 eV without RPBE)", "signs": "agree"}, "rates": {"about": "By transition-state theory, at kT/h over the highest in free energy of the top and the two sides, with no tunnelling, diffusion or count of equivalent paths. Where two fragments meet, a constant is per site, and is to be multiplied by both coverages. The adsorbate's atoms vibrate harmonically on a rigid slab, with imaginary modes and those under 50 cm⁻¹ raised to that, which understates the entropy of what is loosely bound.", "°C": [200, 300, 400], "forward": {"rev-vdW-DF2_zero_point_change_to_the_top_eV": -0.08, "rev-vdW-DF2_prefactor_over_the_top_at_300_°C_per_s": "5.8e+12", "log10_rate_constant_per_s": {"rev-vdW-DF2": [1.5, 3.5, 4.9], "r²SCAN+rVV10": [0.9, 3.1, 4.5], "optB88-vdW": [0.8, 2.9, 4.4], "RPBE": [0.7, 2.9, 4.4], "range": [0.8, 0.6, 0.5], "range_without_RPBE": [0.7, 0.6, 0.5]}}, "backward": {"rev-vdW-DF2_zero_point_change_to_the_top_eV": -0.03, "rev-vdW-DF2_prefactor_over_the_top_at_300_°C_per_s": "1.0e+13", "log10_rate_constant_per_s": {"rev-vdW-DF2": [4.1, 5.7, 6.8], "r²SCAN+rVV10": [3.1, 4.9, 6.1], "optB88-vdW": [4.1, 5.7, 6.8], "RPBE": [4.1, 5.7, 6.8], "range": [1.0, 0.8, 0.7], "range_without_RPBE": [1.0, 0.8, 0.7]}}}, "in_rev-vdW-DF2": {"apart": {"cyclo[C(CHC)CHCHCHCH]*": "C to 3 Rh; C to 1 Rh (×6)", "CHCHCHCHCCHC*": "C to 3 Rh; C to 1 Rh (×4); C to 2 Rh (×2)"}, "along_the_path": {"before": {"eV_against_the_top_on_the_structures_mesh": -1.11, "parting_C4–C11_Å": 1.45, "bonded": "C to 3 Rh; C to 1 Rh (×6)"}, "top": {"eV_against_the_top_on_the_structures_mesh": 0.0, "parting_C4–C11_Å": 1.96, "bonded": "C to 3 Rh; C to 1 Rh (×5); C to 2 Rh"}, "after": {"eV_against_the_top_on_the_structures_mesh": -0.86, "parting_C4–C11_Å": 2.75, "bonded": "C to 3 Rh; C to 1 Rh (×4); C to 2 Rh (×2)"}}, "at_the_top": {"bonds_to_the_slab_Å": {"C1–Rh(s)": [1.95, 2.03, 2.03], "C2–Rh(s)": [2.19], "C4–Rh(s)": [2.06], "C5–Rh(s)": [2.15], "C7–Rh(s)": [2.22], "C9–Rh(s)": [2.2], "C11–Rh(s)": [2.03, 2.41]}, "own_bonds_Å": {"C1–C2": 1.45, "C2–C4": 1.46, "C4–C5": 1.46, "C5–C7": 1.46, "C7–C9": 1.43, "C9–C11": 1.46}, "bader_charge_e": -0.59, "bader_charges_e": {"C1": -0.34, "C2": -0.06, "C4": -0.12, "C5": -0.07, "C7": -0.07, "C9": -0.07, "C11": -0.19}, "work_function_eV": {"clean": 5.43, "with_it": 4.48}, "d_band_centre_of_the_bonded_atoms_when_clean_eV": -1.77, "largest_move_of_a_slab_atom_Å": 0.21, "wavenumbers_cm-1": "562i 128 175 217 325 359 383 443 466 498 508 550 569 620 719 743 775 792 809 887 947 975 1010 1073 1105 1118 1130 1263 1289 1318 1349 3001 3018 3032 3055 3089", "structure_Å": "C1 0.00 0.00 1.27; C2 -1.16 -0.27 2.08; H3 -1.12 -1.03 2.88; C4 -2.45 0.37 1.82; C5 -3.70 -0.32 2.09; H6 -3.69 -1.23 2.70; C7 -4.85 0.58 2.20; H8 -5.78 0.24 2.68; C9 -4.50 1.97 2.15; H10 -5.09 2.72 2.67; C11 -3.10 2.22 1.82; H12 -2.47 2.86 2.46; Rh(s) -1.25 -1.01 0.02; Rh(s) 1.46 -0.92 0.20; Rh(s) 0.17 1.50 0.04; Rh(s) -2.51 1.43 0.05; Rh(s) -3.93 -0.97 0.06; Rh(s) -5.28 1.39 0.18; Rh(s) -3.85 3.71 0.09"}}, "run_times": ["a search for a fragment's poses with the learned potential PET-MAD (76 atoms): 863 s on 16 vCPUs (Intel Xeon).", "a search for a step's saddles with the learned potential PET-MAD (76 atoms): 376 s on 16 vCPUs (Intel Xeon).", "rev-vdW-DF2 search for a saddle and its ends in our DFT code, with the learned potential PET-MAD choosing the steps (76 atoms): 519 s on 16 vCPUs (AMD EPYC).", "rev-vdW-DF2 relaxation of a slab in our DFT code (64 atoms): 27 s on 16 vCPUs (AMD EPYC).", "rev-vdW-DF2 single point on a slab in our DFT code, with a search for lower electronic states, 3 runs (64 to 76 atoms): 21 to 345 s each on 16 vCPUs (AMD EPYC).", "r²SCAN+rVV10 single point on a slab in our DFT code, with a search for lower electronic states, 2 runs (64 to 76 atoms): 103 to 129 s each on 16 vCPUs (AMD EPYC).", "optB88-vdW single point on a slab in our DFT code, with a search for lower electronic states, 2 runs (64 to 76 atoms): 43 to 70 s each on 16 vCPUs (AMD EPYC, Intel Xeon).", "RPBE single point on a slab in our DFT code, with a search for lower electronic states, 2 runs (64 to 76 atoms): 26 to 72 s each on 16 vCPUs (AMD EPYC, Intel Xeon).", "searches for saddles and their ends with a learned potential, and not DFT (76 atoms): 19 s on one shared H100.", "rev-vdW-DF2 force constants of an adsorbate by finite differences in our DFT code, 2 runs (76 atoms): 425 to 988 s each on 16 vCPUs (AMD EPYC, Intel Xeon)."]}